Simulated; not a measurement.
{"formula": "CuSc6S5", "space_group": "C2/m", "property": "orbital make-up of the electronic states", "method": {"name": "r²SCAN, with Löwdin's projections of the states", "program": "our DFT code", "known_error": "In our tests on 61 crystals, our DFT code and VASP agreed within 0.05 eV on a centre and 1 point on a share nine times in ten, but another choice of orbitals often changes a share by 10 to 60% of itself, and typically moves a centre by 0.1 eV, or by 0.3 for an early metal's d and 0.7 for a metal's p."}, "notes": ["Our DFT code projects the states on free atoms' orbitals, made orthogonal by Löwdin's method, and our own script averages over energy, so counts and shares are approximate.", "A shell's centre is the mean energy of the middle 80% of its filled states, over all its element's atoms, and its marks are the means around their 10% and 90% points. Its count includes its share of the bonds, so a formally empty shell has one too.", "Energies are from the Fermi level, and states are counted down to −12 eV, or −17 for Sc 3d and S 3p. A shell may have gaps between its marks, so its centre is a mean and needn't be a level. Weight in a distant band can pull a mark far out, and the centre too.", "Densities of states are of both spins, and are converged to about 5%, except beside narrow peaks and in dips. Those at the Fermi level are averaged over about 0.1 eV, so beside a steep edge they take in its tail.", "The rest of the states lies in shells that aren't named, such as most elements' outer s, or in no orbital, as between the atoms. Most metals' empty p shells aren't projected on, so their neighbours' counts and shares take in part of that weight.", "The d shell of Sc is wide enough to take in part of the neighbours' states, so its weight in the filled states and at the Fermi level can be too high."], "structure": {"cell": {"a": 6.401, "b": 11.092, "c": 6.4, "beta": 109.44}, "sites": [["Cu", "2a", 0, 0, 0], ["Sc", "4i", 0.2471, 0, 0.7538], ["Sc", "8j", 0.2538, 0.335, 0.7541], ["S", "2d", 0, 0.5, 0.5], ["S", "4g", 0, 0.3341, 0], ["S", "4h", 0, 0.1696, 0.5]], "relaxed_in": "r²SCAN", "starting_structure": "a calculated one from the Alexandria database"}, "values": {"filled_shells": {"Cu 3d": {"electrons_per_atom": 9.6, "centre_eV": -3.6, "lower_mark_eV": -3.9, "upper_mark_eV": -3.4}, "Sc 3d": {"electrons_per_atom": 2.0, "centre_eV": -3.03, "lower_mark_eV": null, "upper_mark_eV": -0.4}, "S 3p": {"electrons_per_atom": 4.8, "centre_eV": -5.35, "lower_mark_eV": -6.7, "upper_mark_eV": -4.1}}, "states_at_the_fermi_level_per_eV_per_atom": 0.36, "mean_states_per_eV_per_atom_in_ranges_from_the_fermi_level": {"−1.5 to 0 eV": 0.39, "−0.3 to 0 eV": 0.33, "0 to 0.3 eV": 0.37, "0 to 1.5 eV": 0.66}, "shares_at_the_fermi_level_percent": {"Sc 3d": 78, "S 3p": 6, "Cu 3d": 1, "the rest": 15}, "states_at_the_fermi_level_per_eV_per_atom_of_its_element": {"Cu 3d": 0.062, "Sc 3d": 0.55, "S 3p": 0.055}}, "ground_state": {"method": "r²SCAN", "program": "our DFT code", "energy_above_hull_meV_per_atom": 16, "magnetic_order": "none"}, "notes_on_the_results": {"notes": ["Part of Sc 3d lies far down, among the s bands, which pull its lower mark down to −8.7 eV, so that isn't given as a value.", "Within 1.5 eV of the Fermi level the density of states, per eV and atom and averaged over about 0.1 eV, is highest (1.13) at the upper end of that range. Unaveraged, it is under 0.002, as in a gap or a very light band, from about −3.18 to −1.28 eV."]}, "run_times": {"this_property": ["Our DFT code, r²SCAN single point with density of states (12 atoms, 294 k-points, 1,859-point k-mesh for the density of states): 49 s on 16 vCPUs (AMD EPYC)."]}}